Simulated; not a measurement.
{"film": "NiSi", "face": "NiSi(010)", "precursor": "Ni(Me-amd)2", "co_reactants": ["SiH2Cl2"], "abbreviations": {"HMe-amd": "N,N'-dimethylacetamidine, C4H10N2", "Me-amd": "N,N'-dimethylacetamidinate, C4H9N2"}, "about": "A calculated cycle of thermal atomic layer deposition (ALD), in growth on one face of the film itself, so it says nothing of nucleation on another material. Its values are calculated, and use a measurement only where they say so. The precursor and the process may never have been tried, and volatility wasn't calculated. * marks an adsorbed species, (g) a gas and (s) a solid. Formulas show which atoms are joined, and no multiple bonds.", "caveat": "In rev-vdW-DF2's tests of this slab with Cl, CO and an adatom, a finer k-mesh than the energies' moved an energy of adsorption by up to 0.01 eV (0.9%), a wider cell (where the site was the same) by 0.05 eV (3.9%), and more held layers by 0.03 eV (2.3%), where the percentages are of those energies' mean size. Large adsorbates in the wide cell also shift the top atoms sideways, by up to 0.5 Å, which those tests don't cover. ", "series": ["Thermal ALD on NiSi(010) with SiH2Cl2, in which the metal's precursor changes", "Thermal ALD on NiSi(010) from Ni(Me-amd)2, in which the co-reactant changes", "Thermal ALD from Ni(Me-amd)2 and SiH2Cl2, in which the film or its face changes"], "method": {"slab": "The slab was cut from the crystal at rev-vdW-DF2's lattice (a = 5.156, b = 3.364, c = 5.600 Å), and is 6.7 Å thick, with its lowest 40% of atoms held and Ni and Si outermost. In rev-vdW-DF2 its surface energy is 16% above that of the lowest face that was tried, (111), at chemical potentials midway between those of the film's equilibria with its two neighbouring solids.", "dft": "Plane-wave PAW DFT in our DFT code. Each adsorbed fragment and each step was calculated alone on a slab about 11 to 14 Å wide. Learned potentials proposed poses and paths, and rev-vdW-DF2 gave the structures and the adsorbates' harmonic vibrations. r²SCAN+rVV10, optB88-vdW and RPBE are single points on those. optB88-vdW is close kin to rev-vdW-DF2, so their agreement shows little. RPBE has no dispersion, and can leave a molecule unbound on those structures, which acts as a false barrier to its landing, so its kinetics means little for bulky precursors.", "network": "The steps were listed by rule: the loss of each ligand, the scissions of small fragments, chosen transfers of H and of ligands, and the ways to volatile products. A step outside that list may be faster. A metal complex or silane that any of our cycles doses is taken only in the pose in which it lands, even where a step makes it on the face. Some have a form that is lower by 0.2 to about 2 eV, so such a step can be far too slow. A larger ligand breaks down only by the one or two routes that a rough search with the learned potential PET-MAD found easiest, and takes H in one order. That choice matters: for one Ru precursor, adding other cycles' carbon fragments cut the growth 7 to 600 times, and the precursor's own deposition thousands of times.", "rates": "Harmonic transition-state theory, on the adsorbates' own modes less a saddle's lowest, with those under 50 cm⁻¹ raised to that, and ideal gases with their full entropy. There's no tunnelling, and equivalent paths count once. Diffusion and a molecule's landing in its adsorbed state are assumed to have no barrier. An atom joins or leaves a solid, with no barrier, as a bare adatom. On a flat face a lone one usually lies well above the solid, so the last ligand may leave more easily at a real step or island. A metal atom can also do so with one of the face's O, as at a kink, and in a further run with one halogen. Either can give etching, which may or may not be real. Where DFT's layers of a compound film's own elements, or of Al or Zn, gather into islands, atoms also pass straight between those and the solids, which can speed etching as well as growth, though a step's values are a lone adatom's. Other atoms first have to leave theirs.", "simulation": "Our own mean-field rate equations, with 15 sites a nm² and nothing fitted to measurements, ran from the clean face for up to 100 cycles. Residues can go on building up for thousands, so even a growth that isn't marked as still changing may later fall, or stop. By-products never return, one with a metal, Si or B but no C or H leaves no faster than its vapour pressure in that functional allows (where it isn't also a reactant, and the calculated solids and 100 Pa of O2 can make it up; RPBE's is often many powers of ten above the others', and can give false etching), and the face keeps its structure. In a cycle, residues stay on top and block the face, and a solid that their chemical potentials favour is only noted. The precursor was also run by itself, on the steps that all its cycles on this face share, and once more with its metal's carbides, nitrides, oxides and phosphides free to grow and one atomic layer of the film within reach. Any carbon of its own can also become graphite, with no barrier, in a third such run, and in no other. In those three its own O, and its N except on a nitride, are crowded as its other fragments are. No other solid has a surface of its own, so the model can miss the growth of an oxide that ends a real window. The cycles ended sooner only where they repeated exactly, or were very slow to integrate. Any others are marked as still changing if their deposit varied by over 5% plus 0.005 atoms a nm² in the last 30, unless they swing. A swing's mean can depend on the time steps. The metal and each calculated compound of the film's two elements can grow, with no barrier to nucleation or to mixing, though a bare metal atom reaches a compound only through its pure solid, and one atomic layer of the earlier film can react in each cycle, or in the whole of a reactant's run by itself. Many windows rest on that depth. Si or B that nothing takes up stays adsorbed, so its dose limits itself by assumption. Bare foreign adatoms that are under 1e-20 a site name no solid, unless the face also holds islands of them, or bare carbon chains.", "crowding": "A fragment's binding weakens as in DFT's layers of it, or of one with the same two or more atoms other than H, and steeply beyond the densest, which a small cell can make too sharp for a large ligand. Any other, and NH3, is raised by the layer's spreading pressure times its van der Waals footprint, and if it's volatile by at most its binding. Any attraction in DFT's layers is left out, unless single atoms gather into islands. A gas with a calculated vapour pressure counts as volatile above 1e-4 Pa, a sharp switch that can itself start or stop the growth. Only this cycle's own layers lend their curves, so another cycle on this face may crowd the same fragment differently. A molecule that may lie on top of the layer takes almost no room, so one that evaporates slowly can pile up past a layer. A metal complex's saddle is raised as its reactants are, and any other by the mean of its two sides. There are no hydrogen bonds between unlike species, so NH3 and H2O are hindered too much. In 5678 of our rev-vdW-DF2 calculations of a fragment or a saddle in a layer of another, made after this rule was chosen, the mean rise was 0.52 eV, and 0.80 eV by this rule, whose mean error was 0.50 eV (77% of the rises' mean size). 40% of those layers were of O, CO, Cl or F, and 75% on pure metals. A full layer can jam, since a step's products need their whole size in it, which can give a false lack of growth. Growth can be very sensitive to those sizes: making one residue 7% smaller cut one cycle's a hundredfold, and giving fragments that differ only in H their own sizes, in place of one, moved some onsets by over 200 K, in several functionals alike. The model also assumes that H crowds only H, that bare metal atoms crowd only each other, that a co-reactant's own O, N, halogen, Si, B, Al or Zn species crowd only each other (but for O beside a halide or oxide precursor), and that all the rest crowd each other. In DFT's layers those groups do crowd each other. The assumption stands in for a real layer's defects and for reactions on top of it, so the groups' amounts can add up to more than a real face holds. One further run has a single group. Where a layer was calculated in two cells, and its lone fragment binds more strongly in the wider one than in the narrower, that gain is left out, as is any smaller repulsion."}, "checks_against_measurements": ["This model missed our pass mark against published processes (70% of each outcome right, and temperatures within 50 K, better than guessing their median and 75% in order). So did an earlier version, whose cases guided its changes. It ran at its own doses, on flat faces, and is fitted to no case, but wasn't built blind to any. Growth counted, self-limited or not, at any temperature that the paper tried, unless one foreign solid stayed favoured. The figures are rev-vdW-DF2's. Its new cases are too few for a pass. Of 6 processes that grew the metal, it grew it in 3, but all of those are just old cases with one more dose. In 6 that grew an oxide or a nitride, it grew no metal, but nothing else either. For 7 precursors, its temperatures of decomposition were a mean 219 K from the published ones (42% of the absolute temperature; +162 K with its sign), or 120 K (23%; +40 K) if their carbon can become graphite, against 85 K for guessing their median. Many of the published ones are only upper bounds, and one is disputed. On the old cases, which are no test of the changes, it grew the metal in 19 of the 24 that did (RPBE in 4, and rev-vdW-DF2 in 2 if every adsorbate crowds every other), and wrongly in 3 of the 11 that didn't. It was off by 78 K (16%; +58 K) in 18 lowest reported temperatures of growth, against 47 K for guessing, and by 267 K (50%; +255 K) in 8 of decomposition, or 126 K (24%; +37 K) with graphite, against 86 K. Temperatures outside 50 to 650 °C count as those ends, and without graphite 9 of the 15 precursors didn't decompose below 650 °C. Most of the processes that grew the metal burn the ligands of Ru, Rh or Ir, and none confirms the model's growth from a chloride, or of a silicide or an aluminide.", "The model also missed our pass mark on published processes for Co, Cu, Ni, Pt, W and four nitrides, with no silicide or aluminide among them. They were listed beforehand, but the model was then changed after runs on closely related cycles, and a few weren't calculated. In rev-vdW-DF2 it grew the metal in 13 of 15 that did (7 if every adsorbate crowds every other, and 4 in RPBE), though two of those were only a Cu precursor's own decomposition. The count stayed at 13 until more of nitrogen's steps were added, which made it 14, but that came after these results had been seen, so the gain is no test. It grew the metal in just 2 of 12 more that had been set aside as poorer tests. It grew a conducting nitride in 2 of 10 that did, and only from 450 °C. Of 28 that gave an oxide, another nitride or nothing, it wrongly grew the conductor in 11 (4 with that crowding), and nothing in 14. With O₂ or O₃ as the only co-reactant, all 12 processes of Co, Cu, Ni and W really gave oxides, but it gave the metal in 7. It was off by a mean 122 K (23% of the absolute temperature; +89 K with its sign) in 11 lowest reported temperatures of growth, most of all on the nitrides, against 79 K for guessing their median. In 11 temperatures of decomposition, many only bounds and none on Cu or Ni, it was off by 264 K (51%; +264 K), or 135 K (26%; +84 K) with graphite, against 66 K. Those figures count as 650 °C the 2 that didn't grow below that, and the 7 that didn't decompose (1 with graphite).", "Against the tabulated enthalpies of 26 whole reactions of 12 precursors (halides, carbonyls and RuO₄), for each molecule of precursor, the mean absolute error was 1.57 eV (47% of the mean size) in rev-vdW-DF2, 1.59 (47%) in r²SCAN+rVV10, 1.94 (57%) in optB88-vdW and 1.76 (52%) in RPBE. Every one was too far uphill in every method, so the methods' spread doesn't show this error. VASP repeated three of them in all but RPBE, and was a further 0.05 to 0.36 eV uphill (2% to 13% of the error). In rev-vdW-DF2, 93 differences between them of over 0.3 eV (5.1 on average) were 15% off, and 95% had the right sign. So rev-vdW-DF2 missed our pass mark (0.5 eV and 15%). For 3 that burn two precursors' ligands, the mean absolute error was 5.53 eV (8.9% of the mean size) in rev-vdW-DF2, 4.46 (7.1%) in r²SCAN+rVV10, 5.67 (9.1%) in optB88-vdW and 4.88 (7.8%) in RPBE. So rev-vdW-DF2 missed our pass mark (the same).", "Against 15 barriers of small molecules on Ru, Rh, Ir and NiAl, derived from measurements (three are those of functionals that match molecular beams, one of them RPBE), the mean absolute error was 0.41 eV (46% of the mean size) in rev-vdW-DF2, 0.50 (55%) in r²SCAN+rVV10, 0.35 (39%) in optB88-vdW and 0.16 (18%) in RPBE. On average rev-vdW-DF2 put the 7 from the gas 0.56 eV (77%) too low, the 5 splittings on the surface 0.29 eV (31%) too low and the 3 recombinations 0.28 eV (22%) too high. In rev-vdW-DF2, 29 differences between them of over 0.2 eV (0.87 on average) were 58% off, and 86% had the right sign. So rev-vdW-DF2 missed our pass mark (0.2 eV and 25%, with differences under 50% off and 85% right in sign). RPBE met it. Trends between faces are barely tested. No measured case had a halogen, a precursor or a large ligand, or was on Mo or a silicide.", "Against 9 binding energies of H, O and small molecules on Ru, Rh and Ir, derived from measurements, the mean absolute error was 0.33 eV (29% of the mean size) in rev-vdW-DF2, 0.49 (43%) in r²SCAN+rVV10, 0.33 (29%) in optB88-vdW and 0.29 (25%) in RPBE. In rev-vdW-DF2, all of them were too strong. RPBE's error is mostly that of NH₃ and two alkanes, which it binds too weakly or not at all. So rev-vdW-DF2 missed our pass mark (0.2 eV and 25%, with differences under 50% off and 85% right in sign). Trends between faces are barely tested. No measured case had a halogen, a precursor or a large ligand, or was on Mo or a compound."], "this_network": {"fragments": 89, "steps": {"with a saddle": 132, "with no saddle on their lowest proposed path": 6, "with an estimated top": 5, "dropped, since a fragment of theirs falls apart by itself": 1}, "layers": 18}, "how_steps_are_given": "All are for the bare face, and count from reactants that lie apart, so crowding changes them. A rate is the constant times each reactant's coverage, and a landing's is for one site at its dose's pressure. The bonds and the prefactor are rev-vdW-DF2's, and the prefactor goes with the electronic barrier at 300 °C. The lists of fastest steps rank only scissions, chosen transfers and desorption, and not additions or most other reverse steps, which may be faster.", "cycle": {"simulation": "rev-vdW-DF2's at 125 °C", "outcome": "self-limited growth, with solid C favoured", "its last cycle's balance for each Ni atom, to two figures, without traces but with side reactions, which an endless supply of gas can make huge": "Ni(Me-amd)2(g) + 3.6 SiH2Cl2(g) → 0.99 NiSi(s) + 0.053 SiCl3N(C(CH3)(NCH3))(CH3)(g) + 0.16 HMe-amd(g) + 1.8 CH3NC(CH3)NCH2(g) + 2 SiHCl3(g) + 0.55 SiCl2(g) + 3.4 H2(g)", "doubt": "On a real face they may stay, or react in another way.", "route": "One closed route along that cycle's net flows, for one unit of NiSi. Others run beside it, so its net reaction needn't be the balance.", "net": {"reaction": "Ni(Me-amd)2(g) + 3 SiH2Cl2(g) → NiSi(s) + 2 CH3NC(CH3)NCH2(g) + 2 SiHCl3(g) + 3 H2(g)", "electronic energy, and free energy at 200, 300 and 400 °C with each gas at 1 bar, in eV": {"rev-vdW-DF2": [0.56, -1.56, -1.92, -2.29], "r²SCAN+rVV10": [0.91, -1.21, -1.57, -1.94], "optB88-vdW": [0.75, -1.37, -1.73, -2.1], "RPBE": [0.53, -1.6, -1.96, -2.32]}, "by_other_methods": {"about": "Enthalpy at 298 K, partly from measurement. The gases and the solid's free atoms are in each method, in Gaussians, with rev-vdW-DF2's vibrations. The atoms condense by their elements' measured enthalpies of sublimation (CRC Handbook, 2000), and a compound forms from its elements in rev-vdW-DF2. It has no spin–orbit coupling, whose lowering of a heavy atom would put deposition further downhill. No rate or simulation uses it. Against the tabulated enthalpies of 12 reductions of gaseous halides and oxides by H₂, the mean absolute error was 0.46 eV (20% of the mean size) in ωB97M-V, 0.55 (23%) in ωB97M(2) and 0.35 (15%) in CCSD(T). So ωB97M-V missed our pass mark (0.5 eV and 15%). On the 26 reactions by which the slabs' methods were checked, the mean absolute error was 0.72 eV (21% of the mean size) in ωB97M-V, 0.85 (25%) in ωB97M(2) and 0.32 (9.4%) in CCSD(T). On the 3 that burn ligands, the mean absolute error was 1.68 eV (2.7% of the mean size) in ωB97M-V, 1.68 (2.7%) in ωB97M(2) and 0.32 (2.1%) in CCSD(T) (on the 1 that gave a value). No scored case had Rh or Ir. The double hybrid ωB97M(2) can break down on Ni and Co complexes: it gives 4.0 eV for Ni(CO)4 → Ni + 4 CO, over twice CCSD(T)'s 1.9. No scored case had Co.", "enthalpy_at_25_°C_eV": {"ωB97M-V": 0.11, "ωB97M(2)": 1.01}}}, "doses": [{"dose": "Ni(Me-amd)2", "sum": "NiSi(s) + Ni(Me-amd)2(g) → Ni2Si(s) + 2 CH3NC(CH3)NCH2(g) + H2(g)", "steps": [{"step": "Ni(Me-amd)2(g) → Ni(Me-amd)2*", "rev-vdW-DF2": [-4.97, 0.0, 3.7, 3.7, 3.7], "r²SCAN+rVV10": [-5.52, 0.0, 3.7, 3.7, 3.7], "optB88-vdW": [-4.86, 0.0, 3.7, 3.7, 3.7], "RPBE": [-2.9, 0.0, 3.7, 3.7, 3.7]}, {"step": "Ni(Me-amd)2* → Ni(Me-amd)* + Me-amd*", "note": "Its lowest proposed path had no saddle. Any further barrier is the height of a pose on that path over the lowest one.", "rev-vdW-DF2": [-1.27, 0.0, 13.0, 13.1, 13.1], "r²SCAN+rVV10": [-1.49, 0.0, 13.0, 12.8, 12.7], "optB88-vdW": [-1.31, 0.0, 13.0, 13.1, 13.1], "RPBE": [0.0, 13.0, 13.1, 13.1], "log10_prefactor": 13.1}, {"step": "Ni(Me-amd)* → Ni* + Me-amd*", "rev-vdW-DF2": [-0.24, 0.5, 8.0, 8.9, 9.6], "r²SCAN+rVV10": [-0.26, 0.65, 6.4, 7.6, 8.4], "optB88-vdW": [-0.26, 8.3, 9.2, 9.8], "RPBE": [-0.3, 0.39, 9.2, 9.9, 10.4], "bonds_at_the_saddle": "Ni–N 3.67 Å", "log10_prefactor": 13.3}, {"step": "Me-amd* → CH3NC(CH3)NCH2* + H*", "times": "2", "rev-vdW-DF2": [-0.35, 1.18, 1.9, 3.7, 5.1], "r²SCAN+rVV10": [-0.51, 1.19, 1.8, 3.6, 5.0], "optB88-vdW": [-0.34, 1.22, 3.4, 4.8], "RPBE": [-0.2, 1.48, -1.4, 1.1, 2.8], "bonds_at_the_saddle": "C–H 1.64 Å", "log10_prefactor": 14.1}, {"step": "CH3NC(CH3)NCH2* → CH3NC(CH3)NCH2(g)", "times": "2", "rev-vdW-DF2": [3.85, 3.85, -20.0, -13.1, -8.2], "r²SCAN+rVV10": [4.38, 4.38, -25.7, -17.7, -12.2], "optB88-vdW": [3.83, 3.83, -19.9, -13.0, -8.1], "RPBE": [2.4, 2.4, -4.6, -0.4, 2.6], "log10_prefactor": 20.8}, {"step": "2 H* → H2*", "rev-vdW-DF2": [0.8, 1.15, 1.7, 3.8, 5.2], "r²SCAN+rVV10": [1.01, 1.35, -0.4, 2.0, 3.7], "optB88-vdW": [0.84, 1.24, 0.8, 3.0, 4.6], "RPBE": [0.77, 1.17, 3.6, 5.1], "bonds_at_the_saddle": "H–H 1.38 Å", "log10_prefactor": 13.9}, {"step": "H2* → H2(g)", "rev-vdW-DF2": [0.1, 0.1, 13.0, 13.1, 13.1], "r²SCAN+rVV10": [0.2, 0.2, 13.0, 13.1, 13.1], "optB88-vdW": [0.05, 0.05, 13.0, 13.1, 13.1], "RPBE": [-0.11, 0.0, 13.0, 13.1, 13.1], "log10_prefactor": 13.9}, {"step": "Ni* → Ni(s)"}, {"step": "2 NiSi(s) → Ni2Si(s) + Si*", "times": "1/2"}, {"step": "1/2 Ni(s) + Si* → 1/2 NiSi2(s)", "times": "2"}, {"step": "2/3 NiSi2(s) → 1/3 Ni2Si(s) + Si*", "times": "3/2"}]}, {"dose": "SiH2Cl2", "sum": "Ni2Si(s) + 3 SiH2Cl2(g) → 2 NiSi(s) + 2 SiHCl3(g) + 2 H2(g)", "steps": [{"step": "SiH2Cl2(g) → SiH2Cl2*", "times": "3", "rev-vdW-DF2": [0.0, 4.9, 4.9, 4.8], "r²SCAN+rVV10": [-1.8, 0.0, 4.9, 4.9, 4.8], "optB88-vdW": [-1.43, 0.0, 4.9, 4.9, 4.8], "RPBE": [-0.38, 0.0, 4.7, 4.1, 3.8]}, {"step": "SiH2Cl2* → SiH2Cl* + Cl*", "times": "3", "rev-vdW-DF2": [-0.03, 10.8, 11.2, 11.5], "r²SCAN+rVV10": [0.0, 0.22, 10.3, 10.8, 11.1], "optB88-vdW": [-0.05, 0.07, 11.9, 12.1, 12.2], "RPBE": [-0.28, 0.01, 12.5, 12.6, 12.6], "bonds_at_the_saddle": "Si–Cl 3.12 Å", "log10_prefactor": 12.7}, {"step": "SiH2Cl* → SiHCl* + H*", "times": "3", "rev-vdW-DF2": [-0.67, 0.26, 10.9, 11.3, 11.6], "r²SCAN+rVV10": [-0.91, 0.26, 10.9, 11.3, 11.6], "optB88-vdW": [-0.63, 0.29, 10.6, 11.1, 11.4], "RPBE": [-0.68, 0.31, 10.4, 10.9, 11.3], "bonds_at_the_saddle": "Si–H 2.59 Å", "log10_prefactor": 13.6}, {"step": "SiHCl* → SiCl* + H*", "times": "3", "rev-vdW-DF2": [-0.3, 0.27, 10.1, 10.6, 10.9], "r²SCAN+rVV10": [-0.26, 0.41, 8.6, 9.3, 9.9], "optB88-vdW": [-0.29, 0.28, 10.0, 10.5, 10.9], "RPBE": [-0.29, 0.3, 9.8, 10.3, 10.7], "bonds_at_the_saddle": "Si–H 2.17 Å", "log10_prefactor": 13.0}, {"step": "SiCl* → Cl* + Si*", "rev-vdW-DF2": [0.02, 0.48, 7.3, 8.2, 8.8], "r²SCAN+rVV10": [-0.08, 0.54, 6.7, 7.7, 8.4], "optB88-vdW": [0.05, 0.48, 7.3, 8.2, 8.8], "RPBE": [0.63, 5.7, 6.9, 7.7], "bonds_at_the_saddle": "Si–Cl 2.17 Å", "log10_prefactor": 12.4}, {"step": "SiCl* + Cl* → SiCl2*", "times": "2", "rev-vdW-DF2": [0.34, 0.75, 4.2, 5.6, 6.6], "r²SCAN+rVV10": [0.32, 0.84, 3.2, 4.8, 5.9], "optB88-vdW": [0.3, 0.71, 4.6, 6.0, 6.9], "RPBE": [0.4, 0.84, 3.3, 4.9, 5.9], "bonds_at_the_saddle": "Si–Cl 2.30 Å", "log10_prefactor": 12.2}, {"step": "SiCl2* + Cl* → SiCl3*", "times": "2", "rev-vdW-DF2": [0.71, 0.81, 3.4, 4.9, 6.0], "r²SCAN+rVV10": [0.99, 1.6, 3.4, 4.7], "optB88-vdW": [0.66, 0.83, 3.3, 4.8, 5.9], "RPBE": [0.67, 0.98, 1.7, 3.5, 4.8], "bonds_at_the_saddle": "Si–Cl 2.67 Å", "log10_prefactor": 12.1}, {"step": "SiCl3* + H* → SiHCl3*", "times": "2", "rev-vdW-DF2": [0.49, 0.49, 6.7, 7.6, 8.2], "r²SCAN+rVV10": [0.56, 0.56, 5.9, 6.9, 7.6], "optB88-vdW": [0.56, 0.56, 6.1, 7.1, 7.8], "RPBE": [0.63, 0.63, 5.4, 6.5, 7.3], "bonds_at_the_saddle": "Si–H 1.89 Å", "log10_prefactor": 11.9}, {"step": "SiHCl3* → SiHCl3(g)", "times": "2", "rev-vdW-DF2": [1.02, 1.02, 6.6, 8.4, 9.6], "r²SCAN+rVV10": [1.24, 1.24, 4.2, 6.4, 7.9], "optB88-vdW": [0.98, 0.98, 7.0, 8.7, 9.9], "RPBE": [-0.14, 0.0, 13.0, 13.1, 13.1], "log10_prefactor": 17.3}, {"step": "Ni2Si(s) + Si* → 2 NiSi(s)"}, {"step": "2 H* → H2*", "times": "2", "values": "as above"}, {"step": "H2* → H2(g)", "times": "2", "values": "as above"}]}]}, "competing_reactions": {"fastest_steps_of_each_reactant_and_ligand": {"Ni(Me-amd)2*": [{"step": "Ni(Me-amd)2* → Ni(Me-amd)* + Me-amd*", "values": "as above"}, {"step": "Ni(Me-amd)2* + H* → Ni(Me-amd)* + HMe-amd*", "note": "Its top isn't a converged saddle, but is held where a learned potential's was.", "rev-vdW-DF2": [-0.8, 0.8, 5.3, 6.8, 7.7], "r²SCAN+rVV10": [-0.9, 0.96, 3.6, 5.3, 6.5], "optB88-vdW": [-0.8, 0.9, 4.2, 5.8, 7.0], "RPBE": [0.82, 5.1, 6.6, 7.6], "log10_prefactor": 13.8}, {"step": "Ni(Me-amd)2* → Ni(CH3NC(CH3)NCH2)(Me-amd)* + H*", "rev-vdW-DF2": [-0.35, 1.05, 3.6, 5.3, 6.5], "r²SCAN+rVV10": [-0.44, 1.19, 2.1, 4.1, 5.5], "optB88-vdW": [-0.42, 0.99, 4.2, 5.8, 6.9], "RPBE": [1.11, 3.0, 4.8, 6.1], "bonds_at_the_saddle": "C–H 2.10 Å", "log10_prefactor": 14.5}, {"step": "Ni(Me-amd)2* → Ni(Me-amd)2(g)", "rev-vdW-DF2": [4.97, 4.97, -30.0, -21.0, -14.7], "r²SCAN+rVV10": [5.52, 5.52, -35.8, -25.8, -18.8], "optB88-vdW": [4.86, 4.86, -28.9, -20.1, -13.9], "RPBE": [2.9, 2.9, -8.0, -2.8, 0.8], "log10_prefactor": 22.7}], "SiH2Cl2*": [{"step": "SiH2Cl2* → SiH2Cl* + Cl*", "values": "as above"}, {"step": "SiH2Cl2* → SiHCl2* + H*", "rev-vdW-DF2": [-0.05, 7.4, 8.2, 8.9], "r²SCAN+rVV10": [-0.09, 0.51, 6.9, 7.9, 8.5], "optB88-vdW": [-0.07, 0.43, 7.7, 8.5, 9.1], "RPBE": [-0.05, 0.4, 8.1, 8.8, 9.4], "bonds_at_the_saddle": "Si–H 2.03 Å", "log10_prefactor": 12.4}, {"step": "SiH2Cl2* → SiH2Cl2(g)", "rev-vdW-DF2": [1.3, 4.0, 5.8], "r²SCAN+rVV10": [1.8, 1.8, -1.8, 1.4, 3.6], "optB88-vdW": [1.43, 1.43, 2.0, 4.6, 6.3], "RPBE": [0.38, 0.38, 13.0, 13.1, 13.1], "log10_prefactor": 17.2}], "Me-amd*": [{"step": "Me-amd* → CH3NC(CH3)NCH2* + H*", "values": "as above"}]}, "the_precursor_alone": {"gases_given_off_less_taken_up_per_nm2": {"CH3NC(CH3)NCH2(g)": 16000, "Ni(Me-amd)2(g)": -8200, "H2(g)": 8000, "HMe-amd(g)": 260, "CH3CN(g)": 3.2, "CH3CHNCH3(g)": 2.1, "NH3(g)": 1.9}, "left_on_each_nm2": {"C*": 0.58, "CH*": 0.11}, "one_of_its_routes": "Ni(Me-amd)2(g) → Ni(s) + 2 CH3NC(CH3)NCH2(g) + H2(g)", "steps": [{"step": "Ni(Me-amd)2(g) → Ni(Me-amd)2*", "values": "as above"}, {"step": "Ni(Me-amd)2* → Ni(Me-amd)* + Me-amd*", "values": "as above"}, {"step": "Ni(Me-amd)* → Ni(CH3NC(CH3)NCH2)* + H*", "times": "2", "rev-vdW-DF2": [-0.53, 1.17, 1.7, 3.6, 4.9], "r²SCAN+rVV10": [-0.65, 1.28, 0.6, 2.7, 4.2], "optB88-vdW": [-0.54, 1.24, 0.9, 3.0, 4.4], "RPBE": [-0.56, 1.35, -0.2, 2.0, 3.6], "bonds_at_the_saddle": "C–H 1.67 Å", "log10_prefactor": 13.9}, {"step": "Ni(CH3NC(CH3)NCH2)* → Ni* + CH3NC(CH3)NCH2*", "times": "2", "note": "Its lowest proposed path had no saddle. Any further barrier is the height of a pose on that path over the lowest one.", "rev-vdW-DF2": [-0.06, 7.8, 8.5, 9.0], "r²SCAN+rVV10": [-0.12, 0.4, 7.5, 8.3, 8.8], "optB88-vdW": [-0.05, 0.36, 8.0, 8.6, 9.1], "RPBE": [0.06, 0.48, 6.7, 7.6, 8.2], "log10_prefactor": 11.8}, {"step": "Ni* + Me-amd* → Ni(Me-amd)*", "rev-vdW-DF2": [0.24, 5.3, 6.7, 7.6], "r²SCAN+rVV10": [0.26, 0.9, 3.5, 5.2, 6.4], "optB88-vdW": [0.26, 5.4, 6.8, 7.7], "RPBE": [0.3, 0.69, 5.9, 7.1, 8.0], "bonds_at_the_saddle": "Ni–N 3.67 Å", "log10_prefactor": 13.1}, {"step": "CH3NC(CH3)NCH2* → CH3NC(CH3)NCH2(g)", "times": "2", "values": "as above"}, {"step": "2 H* → H2*", "values": "as above"}, {"step": "H2* → H2(g)", "values": "as above"}, {"step": "Ni* → Ni(s)", "values": "as above"}]}, "by_thermodynamics": {"about": "Each reactant's most favourable overall reaction by itself or with the film, whatever its rate, among the calculated solids and this network's gases, by rev-vdW-DF2's free energy at 300 °C.", "Ni(Me-amd)2": {"reaction": "23 NiSi(s) + Ni(Me-amd)2(g) → 12 Ni2Si(s) + Si3N4(s) + 8 SiC(s) + 9 H2(g)", "electronic energy, and free energy at 200, 300 and 400 °C with each gas at 1 bar, in eV": {"rev-vdW-DF2": [-8.22, -13.68, -14.43, -15.18], "r²SCAN+rVV10": [-9.9, -15.35, -16.11, -16.86], "optB88-vdW": [-9.29, -14.75, -15.51, -16.26], "RPBE": [-4.71, -10.17, -10.93, -11.68]}, "agreement": "The functionals agree on the sign at 300 °C, where they differ by up to 5.18 eV, or 36% of its mean size."}, "SiH2Cl2": {"reaction": "1/2 NiSi(s) + SiH2Cl2(g) → 1/2 NiSi2(s) + 1/2 SiCl4(g) + H2(g)", "electronic energy, and free energy at 200, 300 and 400 °C with each gas at 1 bar, in eV": {"rev-vdW-DF2": [-0.1, -0.29, -0.32, -0.35], "r²SCAN+rVV10": [-0.14, -0.33, -0.36, -0.39], "optB88-vdW": [-0.02, -0.24, -0.28], "RPBE": [0.04, -0.18]}}}, "decomposition_in_the_gas": {"method": "Single points in Gaussian bases in our DFT code, on PBE0-D3(BJ) structures, for the single steps that a search with the learned potential OrbMol-v2 found likeliest. Saddles have transition-state theory's rates, and bonds that break without one a ceiling, from rejoining at every collision. Surfaces, chains and routes of several steps aren't counted, and can be far faster. Against 5 measured rates of silanes' and aluminium alkyls' eliminations at high pressure, the rates were off by a mean factor of 18.1 in ωB97M-V, 19.8 in PBE0-D3(BJ) and 86.0 in r²SCAN-D4. So ωB97M-V missed our pass mark (tenfold, with differences under 50% off and 85% right in sign). No transition metal's rate was checked, nor the slowing at low pressure. These rates aren't in the simulation.", "Ni(Me-amd)2": {"fastest_at_400_°C": "Ni(Me-amd)2 → NiH(Me-amd) + CH3NC(CH3)NCH2", "doubts": ["Some of these results are doubtful; see the notes after them."], "log10 of a ceiling on the calculated channels' forward rate per second at 200, 300 and 400 °C": {"ωB97M-V": [-7.4, -2.3, 1.3], "PBE0-D3(BJ)": [-8.8, -3.4, 0.4], "r²SCAN-D4": [-7.5, -3.5, -0.3], "ωB97M(2)": [-10.5, -4.7, -1.8], "CCSD(T)": [-9.3, -5.1, -1.8]}, "notes_on_the_results": {"doubts": ["The fastest channel, Ni(Me-amd)2 → NiH(Me-amd) + CH3NC(CH3)NCH2, needs a change of spin, so its real rate may be lower by many powers of ten.", "ωB97M-V's energy of Ni(Me-amd)2 → NiH(Me-amd) + CH3NC(CH3)NCH2 is 43 kJ/mol below CCSD(T)'s 326 (both electronic), so the main value is unsure.", "The energy of Ni(Me-amd)2 → NiH(Me-amd) + CH3NC(CH3)NCH2 by ωB97M(2) lies 43 kJ/mol outside the other functionals' 283 to 305 (all electronic). Either side may be wrong."]}}, "SiH2Cl2": {"fastest_at_400_°C": "SiH2Cl2 → SiHCl + HCl", "log10 of the calculated channels' forward rate per second at 200, 300 and 400 °C": {"ωB97M-V": [-18.9, -13.3, -9.4], "PBE0-D3(BJ)": [-17.4, -12.1, -8.4], "r²SCAN-D4": [-18.2, -12.7, -8.9], "ωB97M(2)": [-19.7, -14.0, -10.0], "CCSD(T)": [-19.3, -13.6, -9.7]}}}}, "simulated_growth": {"about": "Simulated every 25 °C. Growth is the metal's atoms a nm² in the last cycle, and counts from 0.15. It's unlimited, as in chemical vapour deposition, if it's over 30 or if a dose of the precursor by itself still deposits over a quarter as much after 200 to 1,900 s of it, on the shared steps, which lack any traps or routes that this cycle's add. That deposit may then still be changing, by tenfold or more. What one reactant deposits otherwise is named at about that share, and etching is a net loss of the metal. Such rates assume an endless supply of gas. Self-limited growth needn't be saturated, since the cycle may clear the residues that stop a reactant by itself. A window is where growth is self-limited, the metal's share of the deposit is within 9 at.% of the film's, the precursor doesn't go on depositing with its residues, and no foreign solid is named. One is named only if it's favoured at the end of every dose (in unlimited growth, of the precursor's), among the elements and the incomplete set of compounds, nearly all binary, that were calculated. The face also has to hold over one atom a nm² of each of its foreign elements, even if only in whole ligands, so a solid may be favoured within a window too. Of several, the one that gains most for each of its atoms is named, though another may be more stable. Where the cycles swing, and no solid passes that test in all of them, one that passes it in over half of them is named. All four functionals put every checked deposition from a halide, a carbonyl or RuO4 too far uphill, by about half of its enthalpy's mean size, so a lack of growth, or etching, may be false even where they agree.", "doubt": "Any metal from the precursor by itself grows at this compound face's rates, though it would soon cover the face, so such growth may be false. As the precursor lands, a ligand already lets go of much of its hold on the metal, so its binding includes that, and its first barriers aren't those of the whole molecule. Whether a search finds such a form is partly chance, and can make similar precursors' binding differ by over 2 eV. The precursor's carbon has no sink in the model's main runs, so any that stays shuts the face, and limits the growth by assumption. A lack of deposition by the precursor alone, or a window's upper end, is therefore no sign that it's stable. In the other limit, if its carbon can also become graphite with no barrier, which may be too easy, the precursor alone first goes on depositing at 175 °C in rev-vdW-DF2. NiCl2 leaves as fast as its vapour pressure in the model allows at 325 to 475 °C in r²SCAN+rVV10. That rate is an upper bound, and the pressure can be several powers of ten off, so any etching, onset or end of growth there is unsure. At 325 °C in optB88-vdW the cycles don't settle, but swing, and their mean is given. Such swings need the model's uniform layer, and may not be real. In rev-vdW-DF2 at 175 to 225 °C a dose converts or removes nearly all of the main solid in the one layer within reach, so with a deeper reach it might go on. Near or below the simulated amounts of Ni*, DFT's layers rebuild the face or react, so their saturation is unsure, and a real face may go on reacting.", "rev-vdW-DF2": {"°C": [150, 200, 250, 300, 350], "Ni in a cycle": [3.0, 39, 280, 1200, 7600], "Ni from the precursor alone, with no sink for its carbon": [0, 0.13, 3.0, 39, 320, 1700, 7400], "Ni from the precursor alone, if its residues can form solids, and its carbon graphite, with no barrier": [0, 0.13, 3.0, 39, 310, 1000, 7200], "still_changing_in_the_last_cycle": "125 °C", "C left in broken ligands by its first dose": [22, 25, 25, 24, 15, 9.8, 3.0], "at_50_°C_where_the_cycles_give_no_growth": {"most_limiting_step": "Me-amd* + H* → HMe-amd*, in the dose and purge of Ni(Me-amd)2. Its barrier on the bare face is 1.34 eV. Made ten times faster both ways, it raises the growth a few cycles later from 0.078 to 0.2, the most of 16 tried that pile up no residue. Over the last 20 of 200 more cycles the mean growth is 0.2 with that haste, and 0.078 without."}}, "r²SCAN+rVV10": {"°C": [150, 200, 250, 300, 350], "Ni in a cycle": [13, 240], "Si in a cycle": [13], "Ni from the precursor alone, with no sink for its carbon": [0, 0.03, 30, 130, 330], "Ni from the precursor alone, if its residues can form solids, and its carbon graphite, with no barrier": [0, 0.03, 30, 200], "still_changing_in_the_last_cycle": "125 to 150 and 325 °C", "C left in broken ligands by its first dose": [24, 25, 25, 25, 24, 4.3], "at_75_°C_where_the_cycles_give_no_growth": {"left_on_each_nm2": {"Ni*": 3.4}, "most_limiting_step": "None was confirmed. Making CH3NC(CH3)NCH2* → CH3NC(CH3)NCH2(g) ten times faster both ways raises the growth a few cycles later from 0.028 to 0.057, the most of 17 tried that pile up no residue, but that gain fades. Over the last 20 of 200 more cycles the mean growth is 0.043 with that haste, and 0.03 without. No other step was followed so long."}}, "optB88-vdW": {"outcomes": {"50 to 75 °C": "no growth of NiSi, with solid Si3N4 favoured", "100 °C": "self-limited growth, off the film's composition, with solid Si3N4 favoured", "125 to 175 °C": "self-limited growth, with solid Si3N4 favoured", "200 °C": "self-limited growth, with solid C favoured; a dose converts or removes nearly all of the main solid within reach, so the amounts may depend on that assumed depth", "225 °C": "unlimited growth, with solid C favoured; a dose converts or removes nearly all of the main solid within reach, so the amounts may depend on that assumed depth", "250 °C": "unlimited growth, with solid C favoured", "275 °C": "unlimited growth, off the film's composition, with solid C favoured", "300 °C": "unlimited growth, with solid C favoured", "325 to 475 °C": "unlimited growth, off the film's composition, with solid Si3N4 favoured", "500 °C": "unlimited growth, off the film's composition, with solid Si3N4 favoured; a dose converts or removes nearly all of the main solid within reach, so the amounts may depend on that assumed depth", "525 °C": "unlimited growth, with solid Si3N4 favoured; a dose converts or removes nearly all of the main solid within reach, so the amounts may depend on that assumed depth", "550 °C": "unlimited growth, with solid Si3N4 favoured"}, "°C": [150, 200, 250, 300, 350], "Ni in a cycle": [0.71, 0.92, 5.5, 14, 130], "Si in a cycle": [0.41, 0.91, 5.5, 14], "Ni from the precursor alone, with no sink for its carbon": [0.025, 0.069, 1.3, 16, 48, 140, 780], "Ni from the precursor alone, if its residues can form solids, and its carbon graphite, with no barrier": [0.025, 0.069, 1.3, 15, 48, 120, 680], "still_changing_in_the_last_cycle": "100 to 125 and 275 °C", "where_the_layer_swings_from_cycle_to_cycle_so_that_the_last_ones'_mean_is_given": "325 and 500 °C", "C left in broken ligands by its first dose": [25, 25, 23, 12, 2.1, 0.51], "at_75_°C_where_the_cycles_give_no_growth": {"left_on_each_nm2": {"Ni*": 0.14}, "most_limiting_step": "Me-amd* → CH3NC(CH3)NCH2* + H*, in the dose and purge of Ni(Me-amd)2. Its barrier on the bare face is 1.22 eV. Made ten times faster both ways, it raises the growth a few cycles later from 0.13 to 0.34, the most of 13 tried that pile up no residue. Over the last 20 of 200 more cycles the mean growth is 0.45 with that haste, and 0.13 without."}}, "RPBE": {"outcomes": {"50 to 75 °C": "no growth of NiSi, with solid Si3N4 favoured", "100 °C": "self-limited growth, off the film's composition, with solid Si3N4 favoured", "125 °C": "no growth of NiSi, with solid C favoured", "150 to 625 °C": "unlimited growth, off the film's composition, with solid C favoured", "650 °C": "unlimited growth, off the film's composition"}, "°C": [150, 200, 250, 300, 350], "Ni in a cycle": [0.23, 0.27], "Si in a cycle": [0.11, 0, 0, 0.042], "Ni from the precursor alone, with no sink for its carbon": [0, 2.8], "Ni from the precursor alone, if its residues can form solids, and its carbon graphite, with no barrier": [0, 2.8], "earlier_cycles_that_did_grow_where_the_last_doesn't,_if_ten_or_more": {"125 °C": 46}, "C left in broken ligands by its first dose": [13, 13, 13, 12, 6.7, 0.24], "at_75_°C_where_the_cycles_give_no_growth": {"left_on_each_nm2": {"SiN(C(CH3)(NCH3))(CH3)*": 2.8, "Ni(Me-amd)*": 1.9, "SiCl*": 0.84, "Me-amd*": 0.78}, "most_limiting_step": "None was confirmed. Making Ni(Me-amd)2* → Ni(CH3NC(CH3)NCH2)(Me-amd)* + H* ten times faster both ways raises the growth a few cycles later from 0.0036 to 0.015, the most of 14 tried that pile up no residue, but that gain fades. Over the last 20 of 200 more cycles the mean growth is 0.094 with that haste, and 0.089 without. No other step was followed so long."}}, "rev-vdW-DF2, if every adsorbate crowds every other": {"50 to 125 °C": "no growth of NiSi, with solid Si3N4 favoured", "150 °C": "unlimited growth, off the film's composition, with solid Si3N4 favoured", "175 °C": "unlimited growth, with solid C favoured", "200 °C": "no growth of NiSi, with solid C favoured", "225 °C": "unlimited growth, with solid Si3N4 favoured", "250 to 650 °C": "unlimited growth, off the film's composition, with solid C favoured"}}, "one_simulated_cycle": {"about": "Only the largest amounts are given.", "doses": [{"dose": "Ni(Me-amd)2", "gases_given_off_less_taken_up": {"H2(g)": 0.85, "SiCl3N(C(CH3)(NCH3))(CH3)(g)": 0.074, "[CH3][N]1[SiH]2[N]([CH3])[C]12[CH3](g)": 0.014}, "left_after_its_purge": {"N*": 2.2, "Ni(CH3NC(CH3)NCH2)*": 0.08}, "change_in_solids": {"Ni2Si(s)": 1.0}}, {"dose": "SiH2Cl2", "gases_given_off_less_taken_up": {"SiH2Cl2(g)": -5.0, "H2(g)": 3.9, "SiHCl3(g)": 2.8, "CH3NC(CH3)NCH2(g)": 0.77, "SiCl2(g)": 0.033, "CH3CHNCH3(g)": 0.012, "HMe-amd(g)": 0.0071}, "left_after_its_purge": {"SiN(C(CH3)(NCH3))(CH3)*": 2.5, "N*": 2.2, "H*": 1.9, "CH3NC(CH3)N*": 1.0}, "change_in_solids": {"NiSi(s)": 2.8, "Ni2Si(s)": -1.0, "Ni3Si2(s)": -0.2}}]}, "simulated_window_up_to_400_°C": {"rev-vdW-DF2": "none", "r²SCAN+rVV10": "none", "optB88-vdW": "none", "RPBE": "none", "agreement": "No functional has one.", "rev-vdW-DF2, if every adsorbate crowds every other": "none", "rev-vdW-DF2, if a metal atom can join or leave the film with one halogen, as at a kink": "none", "self-limited growth, without the window's other conditions": {"rev-vdW-DF2": "75 to 175 °C", "r²SCAN+rVV10": "100 to 250 °C", "optB88-vdW": "100 to 200 °C", "RPBE": "100 °C"}}}